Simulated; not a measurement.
{"material": "Fm-3m CoSi₂(111) on R-3m HgIn(01-12)", "family": "joints between two conductors", "design": {"substrate": "HgIn", "film": "CoSi2", "fit": 1}, "method": "One abrupt interface between two stoichiometric slabs in vacuum, at 0 K, with the film strained to the substrate. Indices are on the axes of each space group's standard setting. Each crystal was relaxed beforehand in r²SCAN+rVV10 in VASP. The learned potential PET-MAD ranked its faces and endings, and with D3 chose the arrangement, and but for magnetic metals and some other magnets set the film's thinning and inner displacements and each slab's far face, which DFT holds as they are. r²SCAN+rVV10 in our DFT code (PAW, 480 eV, dipole correction) relaxed up to 6 Å on each side of the interface, and the same atoms of each slab alone, for up to three pairs of endings. The values are those of the pair with the highest work of separation less the cost of its two cuts, which is the potential's less what the bare slabs gain in DFT.", "check_against_measurements": {"summary": "The works were compared with published values for 30 pairs. The 6 pairs of solid elements, whose values rest on estimated surface energies, were 0.27 J/m² off (root mean square), but the 24 of a metal on a carbide, nitride or boride, mostly measured as liquid drops and then raised by 28% (the median by which the solid metals' calculated surface energies exceed their liquids' measured surface tensions), were 1.3 J/m² too high on average, and their differences hardly beat predicting none (1.15 against 1.26 J/m²). The work functions of 41 faces, nearly all of elements, were 0.31 eV off, and 0.11 eV too low on average. Works between other compounds, and the distance, are unchecked. About a fifth of the library was added after this comparison: most of its magnets, ordered alloys and semimetals, every crystal of over 24 atoms, and those with Pr, Nd or a noble gas.", "properties": {"work of separation": {"bar": "missed, with an error in a change of 1.18 J/m², against a bar of 0.45 and 1.44 for predicting no change", "least_change_taken_as_resolved": "1.45 J/m²"}, "contact potential": {"bar": "missed, with an error in a change of 0.41 eV, against a bar of 0.30 and 0.82 for predicting no change", "least_change_taken_as_resolved": "0.45 eV"}}}, "warnings": ["Nothing tests how far the two crystals would react in time, or whether this interface could be grown. Other faces, endings or oxygen contents can give very different values."], "caution": "Some of these results are doubtful; see the notes after them.", "substrate": {"formula": "HgIn", "space_group": "R-3m", "lattice_lengths_A": [3.67, 3.67, 12.975], "face": "(01-12)", "cells_in_the_ending": 1, "outer_planes_before_relaxing": "HgIn, HgIn at 2.9 Å", "on_the_relaxed_bare_face": "each element's outermost atom lies at a depth of 0.0 Å for Hg and 0.1 Å for In", "bare_work_function_eV": 4.05}, "film": {"formula": "CoSi2", "space_group": "Fm-3m", "lattice_lengths_A": [5.308, 5.308, 5.308], "face": "(111)", "cells_in_the_ending": 1, "outer_planes_before_relaxing": "Si, Co at 0.8 Å, Si at 1.5 Å", "on_the_relaxed_bare_face": "each element's outermost atom lies at a depth of 0.0 Å for Si and 0.7 Å for Co", "note": "The lattice lengths are the unstrained crystal's, and the bare levels the strained film's.", "bare_work_function_eV": 5.25}, "fit": "6 cells of CoSi₂(111) on 4 of HgIn(01-12), with [10-1] along [2-1-10], in 70.7 Å² and 112 atoms; the film is strained by −1.2% and −2.2% in the plane and +1.5% along its normal", "values": {"work_of_separation_J_per_m2": 1.55, "shortest_distance_across_A": 2.62, "contact_potential_eV": 1.2}, "standard_errors": {}, "definitions": {"work_of_separation_J_per_m2": "The energy to part the interface into two relaxed slabs, with the film still strained.", "shortest_distance_across_A": "The shortest distance between an atom of the substrate and one of the film.", "contact_potential_eV": "The film's work function less the substrate's, on the bare faces that join."}, "search": ["the learned potential PET-MAD, with D3's dispersion, relaxed 32 placings, and has a work of separation of 1.53 J/m² for this one", "HgIn ends, before relaxing and in one cell of its face, in HgIn, HgIn at 2.9 Å", "CoSi₂ ends, before relaxing and in one cell of its face, in Si, Co at 0.8 Å, Si at 1.5 Å"], "other_endings": [], "bonding": "shortest distance across 2.62 Å (Co–In, the film's atom first); contacts within 1.17 times their covalent radii and 0.7 Å of both atoms' shortest: Co–In 5.7 per nm² at 2.62–2.76 Å, Co–Hg 2.8 per nm² at 2.71 Å, Si–Hg 2.8 per nm² at 2.82 Å, Si–In 11.3 per nm² at 2.87–2.96 Å", "structure": {"cell_A": [[3.67, 0.0, 0.0], [0.0, 19.264, 0.0], [0.0, 0.0, 38.4]], "symbols": "Hg In Hg In Hg In Hg In Hg In Hg In Hg In Hg In Hg In Hg In Hg In Hg In Hg In Hg In Hg In Hg In Hg In Hg In Hg In Hg In Si Co Si Si Co Si Si Co Si Si Co Si Si Co Si Si Co Si Si Co Si Si Co Si Si Co Si Si Co Si Si Co Si Si Co Si Si Co Si Si Co Si Si Co Si Si Co Si Si Co Si Si Co Si Si Co Si Si Co Si Si Co Si Si Co Si Si Co Si Si Co Si", "substrate_atoms": 40, "positions_from_the_learned_potential_A": [[0.01, 4.58, 6.78], [1.85, 2.18, 7.1], [1.82, 0.67, 9.74], [3.66, 3.11, 9.82], [0.0, 2.02, 12.58], [1.84, 4.43, 12.58], [2.81, 4.0, 15.24], [0.76, 0.66, 15.21], [2.66, 1.8, 17.18], [0.88, 3.26, 18.98], [0.01, 9.4, 6.78], [1.85, 6.99, 7.1], [1.82, 5.49, 9.74], [3.66, 7.92, 9.82], [0.0, 6.84, 12.58], [1.84, 9.24, 12.58], [0.91, 7.83, 15.39], [0.92, 5.53, 17.03], [2.74, 6.67, 18.99], [0.9, 9.29, 18.99], [0.01, 14.21, 6.78], [1.85, 11.81, 7.1], [1.82, 10.3, 9.74], [3.66, 12.74, 9.82], [0.0, 11.65, 12.58], [1.84, 14.06, 12.58], [0.82, 13.63, 15.24], [2.92, 10.33, 15.18], [1.01, 11.42, 17.18], [2.77, 12.89, 18.97], [0.01, 19.03, 6.78], [1.85, 16.62, 7.1], [1.82, 15.12, 9.74], [3.66, 17.56, 9.82], [0.0, 16.47, 12.58], [1.84, 18.88, 12.58], [2.63, 17.44, 15.36], [2.73, 15.17, 17.04], [0.89, 16.34, 18.98], [2.74, 18.93, 19.0], [0.9, 13.93, 31.62], [0.9, 16.06, 30.98], [2.74, 14.99, 30.16], [0.91, 16.06, 28.67], [2.74, 14.98, 27.86], [0.91, 13.91, 27.05], [2.74, 14.98, 25.57], [0.9, 13.89, 24.75], [0.91, 16.03, 23.98], [0.91, 13.89, 22.48], [0.91, 16.03, 21.69], [2.74, 14.98, 21.05], [2.74, 10.72, 31.62], [2.74, 12.85, 30.98], [0.9, 11.77, 30.16], [2.74, 12.85, 28.67], [0.9, 11.77, 27.86], [2.74, 10.7, 27.05], [0.9, 11.77, 25.57], [2.74, 10.7, 24.76], [2.74, 12.83, 23.95], [2.74, 10.7, 22.49], [2.74, 12.82, 21.59], [0.91, 11.73, 21.01], [0.9, 7.51, 31.62], [0.9, 9.64, 30.98], [2.74, 8.56, 30.16], [0.91, 9.64, 28.67], [2.74, 8.56, 27.86], [0.91, 7.48, 27.05], [2.74, 8.57, 25.57], [0.9, 7.49, 24.77], [0.9, 9.62, 23.98], [0.9, 7.49, 22.51], [0.9, 9.62, 21.66], [2.74, 8.54, 21.06], [2.74, 4.3, 31.62], [2.74, 6.43, 30.98], [0.9, 5.35, 30.16], [2.74, 6.43, 28.67], [0.9, 5.35, 27.86], [2.74, 4.27, 27.05], [0.9, 5.35, 25.57], [2.74, 4.26, 24.75], [2.74, 6.4, 23.98], [2.74, 4.26, 22.48], [2.74, 6.4, 21.69], [0.9, 5.35, 21.06], [0.9, 1.09, 31.62], [0.9, 3.22, 30.98], [2.74, 2.14, 30.16], [0.91, 3.22, 28.67], [2.74, 2.14, 27.86], [0.91, 1.06, 27.05], [2.74, 2.14, 25.57], [0.9, 1.07, 24.76], [0.9, 3.19, 23.95], [0.9, 1.06, 22.49], [0.9, 3.19, 21.59], [2.74, 2.1, 21.01], [2.74, 17.14, 31.62], [2.74, 0.01, 30.98], [0.9, 18.2, 30.16], [2.74, 0.01, 28.67], [0.9, 18.2, 27.86], [2.74, 17.12, 27.05], [0.9, 18.2, 25.57], [2.74, 17.12, 24.77], [2.74, 19.25, 23.98], [2.74, 17.12, 22.5], [2.74, 19.26, 21.66], [0.9, 18.18, 21.06]], "relaxed_positions_A": [[0.01, 4.58, 6.78], [1.85, 2.18, 7.1], [1.82, 0.67, 9.74], [3.66, 3.11, 9.82], [0.0, 2.02, 12.58], [1.84, 4.43, 12.58], [2.87, 3.98, 15.23], [0.72, 0.68, 15.26], [2.62, 1.8, 17.24], [0.86, 3.29, 18.99], [0.01, 9.4, 6.78], [1.85, 6.99, 7.1], [1.82, 5.49, 9.74], [3.66, 7.92, 9.82], [0.0, 6.84, 12.58], [1.84, 9.24, 12.58], [0.99, 7.84, 15.29], [0.94, 5.62, 17.0], [2.75, 6.6, 19.01], [0.9, 9.17, 18.94], [0.01, 14.21, 6.78], [1.85, 11.81, 7.1], [1.82, 10.3, 9.74], [3.66, 12.74, 9.82], [0.0, 11.65, 12.58], [1.84, 14.06, 12.58], [0.78, 13.62, 15.22], [2.91, 10.34, 15.25], [1.02, 11.43, 17.24], [2.78, 12.92, 18.98], [0.01, 19.03, 6.78], [1.85, 16.62, 7.1], [1.82, 15.12, 9.74], [3.66, 17.56, 9.82], [0.0, 16.47, 12.58], [1.84, 18.88, 12.58], [2.58, 17.45, 15.27], [2.72, 15.26, 17.01], [0.9, 16.24, 19.01], [2.75, 18.8, 18.94], [0.9, 13.97, 31.66], [0.9, 16.1, 31.02], [2.74, 15.03, 30.19], [0.9, 16.11, 28.71], [2.74, 15.03, 27.9], [0.9, 13.95, 27.09], [2.74, 14.99, 25.59], [0.91, 13.91, 24.78], [0.91, 16.05, 24.02], [0.91, 13.89, 22.5], [0.91, 16.04, 21.71], [2.74, 14.99, 21.05], [2.74, 10.76, 31.66], [2.74, 12.89, 31.02], [0.9, 11.82, 30.19], [2.74, 12.9, 28.71], [0.9, 11.82, 27.9], [2.74, 10.74, 27.09], [0.9, 11.78, 25.6], [2.74, 10.71, 24.78], [2.74, 12.84, 23.98], [2.74, 10.7, 22.51], [2.74, 12.83, 21.6], [0.91, 11.73, 21.01], [0.9, 7.55, 31.66], [0.9, 9.68, 31.02], [2.74, 8.61, 30.19], [0.9, 9.68, 28.71], [2.74, 8.61, 27.9], [0.9, 7.53, 27.09], [2.74, 8.58, 25.6], [0.9, 7.5, 24.8], [0.9, 9.63, 24.0], [0.9, 7.49, 22.54], [0.9, 9.62, 21.66], [2.74, 8.54, 21.06], [2.74, 4.34, 31.66], [2.74, 6.47, 31.02], [0.9, 5.4, 30.19], [2.74, 6.47, 28.71], [0.9, 5.4, 27.9], [2.74, 4.32, 27.09], [0.9, 5.36, 25.59], [2.74, 4.27, 24.78], [2.74, 6.42, 24.02], [2.74, 4.26, 22.5], [2.74, 6.41, 21.71], [0.9, 5.35, 21.05], [0.9, 1.13, 31.66], [0.9, 3.26, 31.02], [2.74, 2.18, 30.19], [0.9, 3.26, 28.71], [2.74, 2.18, 27.9], [0.9, 1.11, 27.09], [2.74, 2.15, 25.6], [0.9, 1.08, 24.78], [0.9, 3.21, 23.98], [0.9, 1.07, 22.52], [0.9, 3.19, 21.61], [2.74, 2.1, 21.01], [2.74, 17.18, 31.66], [2.74, 0.05, 31.02], [0.9, 18.24, 30.19], [2.74, 0.05, 28.71], [0.9, 18.24, 27.9], [2.74, 17.16, 27.09], [0.91, 18.21, 25.6], [2.74, 17.13, 24.8], [2.74, 19.27, 24.01], [2.74, 17.13, 22.54], [2.74, 19.26, 21.67], [0.91, 18.17, 21.07]], "largest_force_eV_per_A": 0.039}, "notes_on_the_results": {"warnings": ["The joined cell has rearranged, moving an atom of Hg in HgIn by 2.3 Å, and another search could end elsewhere.", "In the joined cell, through much of the slab of HgIn, some distances between neighbours have changed by about 0.6 Å beyond any strain, so it may no longer have the structure that is named."]}, "run_times": ["structure search with the learned potential PET-MAD and D3 (112 atoms): 224 s on 16 vCPUs (Intel Xeon).", "r²SCAN+rVV10 relaxation of a slab in our DFT code, 3 runs (40 to 112 atoms): 134 to 471 s each on 16 vCPUs (Intel Xeon).", "r²SCAN+rVV10 single point of a slab in our DFT code, 3 runs (40 to 112 atoms): 81 to 262 s each on 16 vCPUs (Intel Xeon)."]}